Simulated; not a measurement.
{"property": "capture of carriers at a defect's level", "host": "4H-SiC", "formula": "SiC", "space_group": "P6_3mc", "defect": "Sc on a site of Si next to a vacancy of C", "symbol": "Sc_Si–v_C", "level": "(0/-1)", "lies_on": "the hexagonal site of C and the quasi-cubic site of Si", "series": ["Capture at the levels of Sc_Si–v_C in 4H-SiC", "Capture at the (0/-1) level of Sc_Si in 4H-SiC, alone and with a neighbouring defect", "Capture at the (0/-1) level of v_C in 4H-SiC, alone and with a neighbouring defect"], "method": "Every value is calculated by DFT, and not measured, in our plane-wave PAW DFT code. Each is under its method's name: the screened hybrid HSE06; DD-r²SCAN, which is r²SCAN with a share of 1/ε∞ = 0.151 of unscreened exact exchange; the middle-range hybrid HISS; or plain r²SCAN, whose gap is too narrow. The cell has 160 sites, on r²SCAN's lattice, with a shifted 2×2×2 k-mesh and smooth cutoffs centred on 390 eV (HSE06, DD-r²SCAN, HISS and r²SCAN). Each charge's start came from a search of many sites, shapes and spins in r²SCAN and HSE06, on an earlier build. HSE06 relaxed those starts. To find two states that a downhill path joins, one charge's structure is then given the other charge and relaxed. Each method relaxed both states at those spins, and followed each along the line through the minima, with closed shells kept unpolarised. Lower electronic states were searched for at both minima's structures, and not at the other points. The points take a looser SCF tolerance than the default, which moved a test's energy by under 0.2 meV. Where the carrier leaves its orbital on the defect, the difference of the two curves is extended as a straight line. Levels have Kumagai and Oba's correction (Phys. Rev. B 89, 195205), and count from that method's own band edges. The ions beyond the cell are added, as a second vibration that a point charge displaces, to the relaxation energies, Huang–Rhys factors, light, barriers and cross-sections. Cross-sections follow Alkauskas, Yan and Van de Walle (Phys. Rev. B 90, 075202), on each method's anharmonic curves. All take HSE06's electron–phonon coupling with the bands within 26 meV of the edge, uncorrected for the cell's charge, and a point charge's Sommerfeld factor at HSE06's harmonic mean mass. That analysis is by our own code. There is no spin–orbit coupling, dispersion term, vibrational entropy or narrowing of the gap by vibrations.", "lab_check": {"result": "This kind missed most of the marks that were set before it was compared with measurements. Only its levels passed. The figures are HSE06's, mostly for Si, Ge and GaN, and no gate oxide or silicon nitride was checked.", "levels": "Passed in HSE06 and DD-r²SCAN, and missed in the other two. 55 of 57 were found, and missed by 0.13 eV on average (10% of the gap), and by up to 0.67. DD-r²SCAN's missed by 0.13, HISS's by 0.18 and r²SCAN's by 0.28. Differences within a host missed by 0.14 eV, which is 90% of their mean size, though those over 0.2 eV had the right sign in 93% of pairs. The only three in oxides (Ga₂O₃ and ZnO) were all about 0.4 eV too shallow (34 to 71% of their depth). HSE06's gaps of GaN and AlN are 8% too narrow, and the other hybrids' 5 to 16% too wide. Oxides' gaps may be further off.", "relaxation_energies": "Missed. 20 were too large by 0.17 eV on average (53% of the measured mean), as an offset and not a factor, and the other hybrids' were larger still. In GaN about 0.07 eV of that comes from how the measured ones are defined. Changes within a host were good to 28%, and those over 0.1 eV had the right sign in 96% of pairs. Ten phonon energies were 37% too low, largely as they leave out the ions beyond the cell.", "light": "Missed. All 16 energies were too low, by 0.45 eV on average (17%; DD-r²SCAN's missed by 12% and HISS's by 11%) and by up to 1.3 in ZnO, though changes over 0.2 eV within a host all had the right sign. Ten widths in GaN were within 11% on average, but their order was unreliable.", "cross_sections": "Missed badly. 30 of 44 got a value. The 16 that release under three times their relaxation energy were off by a median factor of 10, and by up to 10⁵. The other 14 were off by a median factor of about 6,000, and by up to 10¹⁰ or more, nearly all too low, as were all 7 at attractive centres.", "barriers": "Missed. The cross-sections' own had a value for only 11, which missed by 0.02 eV on average, or as much as their size. Of the 16 classical barriers on the curves, 8 were under 0.1 eV, and the rest were 0.12 to 2.3 eV. So a high barrier or a small cross-section here doesn't show that the real capture is slow."}, "known_error": "A random sample, of 69 levels of 25 defects, was repeated in HSE06 in a cell about twice as large, at one k-point. In gaps over 2 eV the levels moved by 0.3% of the gap on average, the relaxation energies by 1.5% of their mean and the barriers by 5% of theirs. In narrower gaps those were 1.3%, 7% and 27%, the last mostly in a few cases. Cross-sections typically moved under twofold, but at worst by over 10⁵ (in Ge). By the later, fuller set of those repeats, about one in nine distances between the minima, and one in seven Huang–Rhys factors, moved by 10% or more. Searching 26 crossings in all coordinates changed their barriers by about 20% of their mean, and lowered 5 by over 0.1 eV. In a small cell, VASP's HSE06 repeated 172 sums of the two relaxation energies to 0.3% of their mean in the wider gaps, and to 0.5% in the narrower. In one more it ended in another electronic state, and was 55% higher. A barrier that rests on an extended curve is rough. Searching 61 defects again, with three times the random moves, found a lower state at 7 of their 183 stable charges (4%).", "definitions": "Q is the mass-weighted distance along the straight line from the higher charge's minimum (x = 0) to the lower's (x = 1). A charge's relaxation energy is its energy at the other's structure above its own minimum. Its phonon energy is from the cell's curvature along Q about that minimum, and its Huang–Rhys factor counts the phonons in its relaxation. A barrier on the curves is the least classical energy at which the two states meet, with the carrier at its band's edge. Tunnelling or a crossing off the line can make a real activation energy far lower, and a repulsive centre's field adds to it. Marcus's is (released − λ)²/4λ, for the mean relaxation energy λ, where the two are within twofold. A capture is inverted if it releases more than the final charge's relaxation energy. Light's energies are vertical ones, between the level and that band's edge. They're given where they lie in the gap and both charges keep the carrier on the defect, and don't show that it glows. A width is at half height, for a Gaussian. It takes one vibration along the line for all those in the cell, and so is narrower than they would give wherever soft and stiff ones both take part. A cross-section is for direct capture by many phonons alone, into one final structure, and is the coefficient over √(3kT/m), with the density-of-states mass. It leaves out capture through excited or hydrogen-like states, other vibrations, Auger capture and light, so a real one can be far larger. The carrier is taken to be in its band, though many oxides trap holes by themselves. A host's atom between the sites, with an empty site beside it, has sometimes just swung aside by about 1 Å, with its bonds whole. A small v is a vacancy.", "notes_with_values_in_HSE06_unless_they_name_another_method": ["Some of these results are doubtful; see the notes after them."], "band_gap_eV": {"HSE06": 3.14, "DD-r²SCAN": 3.5, "HISS": 3.68, "r²SCAN": 2.61}, "level_above_valence_band_eV": {"HSE06": 2.03, "DD-r²SCAN": 2.24, "HISS": 2.4, "r²SCAN": 1.7}, "distance_between_the_minima_u½Å": {"HSE06": 1.17, "DD-r²SCAN": 1.16, "HISS": 1.18, "r²SCAN": 1.14}, "longest_move_of_an_atom_Å": {"HSE06": 0.1, "DD-r²SCAN": 0.1, "HISS": 0.1, "r²SCAN": 0.1}, "part_of_each_relaxation_energy_from_ions_beyond_the_cell_eV": 0.09, "states": [{"charge": 0, "net_spin_μB": 1, "structure_in_HSE06": "One Sc lies 0.35 Å from a 4-fold site of Si, with 4 C at 2.12 to 2.91 Å. A 4-fold site of C is empty, 1.56 Å from the Sc.", "relaxation_energy_eV": {"HSE06": 0.44, "DD-r²SCAN": 0.44, "HISS": 0.48, "r²SCAN": 0.41}, "phonon_energy_meV": {"HSE06": 45, "DD-r²SCAN": 46, "HISS": 48, "r²SCAN": 44}, "Huang_Rhys_factor": {"HSE06": 8.4, "DD-r²SCAN": 8.5, "HISS": 9.0, "r²SCAN": 7.9}}, {"charge": -1, "net_spin_μB": 0, "structure_in_HSE06": "One Sc lies 0.42 Å from a 4-fold site of Si, with 4 C at 2.14 to 2.91 Å and 1 Si at 2.70 Å. A 4-fold site of C is empty, 1.51 Å from the Sc.", "relaxation_energy_eV": {"HSE06": 0.41, "DD-r²SCAN": 0.42, "HISS": 0.46, "r²SCAN": 0.38}, "phonon_energy_meV": {"HSE06": 47, "DD-r²SCAN": 47, "HISS": 49, "r²SCAN": 45}, "Huang_Rhys_factor": {"HSE06": 7.7, "DD-r²SCAN": 7.8, "HISS": 8.2, "r²SCAN": 7.3}}], "electron_capture": {"reaction": "Sc_Si–v_C(0) + e⁻ → Sc_Si–v_C(-1)", "centre": "neutral", "energy_released_eV": {"HSE06": 1.11, "DD-r²SCAN": 1.26, "HISS": 1.28, "r²SCAN": 0.91}, "barrier_rests_on_an_extended_curve_in": "r²SCAN", "Marcus's_barrier_eV": {"HSE06": 0.28, "DD-r²SCAN": 0.4, "HISS": 0.35, "r²SCAN": 0.16}, "emitted_light_eV": {"HSE06": 0.7, "DD-r²SCAN": 0.85, "HISS": 0.83, "r²SCAN": 0.52}, "its_width_at_0_K_eV": {"HSE06": 0.36, "DD-r²SCAN": 0.37, "HISS": 0.38, "r²SCAN": 0.35}, "absorbed_light_that_frees_the_carrier_eV": {"HSE06": 1.55, "DD-r²SCAN": 1.71, "HISS": 1.76, "r²SCAN": 1.32}, "direct_multiphonon_cross_section_at_300_K_cm²": {"HSE06": 4.9e-17, "DD-r²SCAN": 5.9e-18, "HISS": 1.1e-17, "r²SCAN": 3.9e-16}, "its_range_among_the_hybrids_in_decades": 0.9, "in_HSE06": {"coupling_eV_per_u½Å": 0.069, "coupling_taken_at": "Sc_Si–v_C(-1)", "Sommerfeld_factor_at_300_K": 1.0, "coefficient_at_300_K_cm³_per_s": 9.6e-10, "cross_section_cm²": {"150 K": 4e-17, "450 K": 7.8e-17}, "its_activation_energy_near_300_K_eV": 0.02}}, "hole_capture": {"reaction": "Sc_Si–v_C(-1) + h⁺ → Sc_Si–v_C(0)", "centre": "attractive", "energy_released_eV": {"HSE06": 2.03, "DD-r²SCAN": 2.24, "HISS": 2.4, "r²SCAN": 1.7}, "barrier_rests_on_an_extended_curve_in": "r²SCAN", "Marcus's_barrier_eV": {"HSE06": 1.52, "DD-r²SCAN": 1.89, "HISS": 1.99, "r²SCAN": 1.07}, "emitted_light_eV": {"HSE06": 1.59, "DD-r²SCAN": 1.79, "HISS": 1.92, "r²SCAN": 1.29}, "its_width_at_0_K_eV": {"HSE06": 0.39, "DD-r²SCAN": 0.39, "HISS": 0.41, "r²SCAN": 0.38}, "absorbed_light_that_frees_the_carrier_eV": {"HSE06": 2.44, "DD-r²SCAN": 2.66, "HISS": 2.85, "r²SCAN": 2.08}, "doubts_on_the_cross_section": "In HSE06 the capture releases over three times its relaxation energy, where one vibration gives far too little, and other routes usually take over. An attractive centre often captures much faster through its hydrogen-like states.", "direct_multiphonon_cross_section_at_300_K_cm²": {"HSE06": 1.6e-24, "DD-r²SCAN": "under 1e-24", "HISS": "under 1e-24", "r²SCAN": 3e-22}, "in_HSE06": {"coupling_eV_per_u½Å": 0.0027, "coupling_taken_at": "Sc_Si–v_C(0)", "Sommerfeld_factor_at_300_K": 13.0, "coefficient_at_300_K_cm³_per_s": 1.4e-17, "cross_section_cm²": {"150 K": "under 1e-24", "450 K": 6e-24}, "its_activation_energy_near_300_K_eV": 0.06}}, "agreement_between_methods": {"the_level_lies": {"in the gap's upper half": "HSE06, DD-r²SCAN, HISS and r²SCAN"}, "the_lower_barrier_on_the_curves_is": {"the electron's": "HSE06, DD-r²SCAN, HISS and r²SCAN"}, "the_electron's_capture_is": {"inverted": "HSE06, DD-r²SCAN, HISS and r²SCAN"}, "the_hole's_capture_is": {"inverted": "HSE06, DD-r²SCAN, HISS and r²SCAN"}, "range_of_λ_among_the_hybrids_as_percent_of_its_mean": 10}, "atoms_in_HSE06": {"orbital_that_takes_the_carrier": "By Löwdin's projections at x = 0.5 and one k-point, which can make like atoms differ, it has 34% on Si3 (mostly p), 17% on Sc1 (mostly d), 7% on Si1 (mostly p) and 7% on Si2 (mostly p), and 6% on the half of the atoms that is furthest from the defect.", "bonds_and_near_distances_that_change_most_Å_from_0_to_-1": ["Si2–Si1 3.022 → 2.825", "Si3–Sc1 2.839 → 2.700", "Si1–Sc1 2.920 → 2.839", "C3–Sc1 2.211 → 2.261", "Si1–C5 1.906 → 1.951", "C6–Si2 1.906 → 1.950", "Si4–C4 1.907 → 1.867", "Si3–C7 1.865 → 1.902", "Si3–C8 1.866 → 1.902"], "shortest_distances_between_a_vacancy's_neighbours_Å": ["Si–Sc 2.84 → 2.70 (3.08 in the perfect crystal)", "Si–Sc 2.92 → 2.84 (3.08 in the perfect crystal)", "Si–Sc 2.92 → 2.84 (3.08 in the perfect crystal)", "Si–Si 3.02 → 2.83 (3.08 in the perfect crystal)", "Si–Si 3.23 → 3.16 (3.08 in the perfect crystal)", "Si–Si 3.24 → 3.18 (3.08 in the perfect crystal)"], "columns": "atom | place at x = 0, in Å from the defect's middle | move to x = 1, in Å | moments at x = 0 and 1, in μB | Bader charges likewise", "nearest_atoms": ["Sc1 | 0.00 0.76 0.19 | 0.00 -0.04 -0.06 | 0.16 0.00 | 1.73 1.70", "Si1 | 1.51 -1.72 0.49 | -0.10 0.01 0.04 | 0.08 0.00 | 2.13 2.05", "Si2 | -1.51 -1.73 0.49 | 0.10 0.01 0.03 | 0.08 0.00 | 2.13 2.05", "Si3 | 0.00 -0.76 -2.21 | 0.00 0.03 0.07 | 0.27 0.00 | 2.02 1.68", "C1 | 1.67 1.99 -0.25 | 0.00 0.00 -0.01 | 0.00 0.00 | -2.74 -2.76", "C2 | -1.67 1.99 -0.26 | 0.00 0.00 -0.01 | 0.00 0.00 | -2.74 -2.76", "C3 | 0.00 0.99 2.39 | 0.00 -0.02 -0.01 | 0.00 0.00 | -2.75 -2.76", "C4 | 0.00 1.05 -2.70 | 0.00 0.03 -0.05 | 0.06 0.00 | -2.83 -2.85", "C5 | 3.00 -0.74 -0.19 | -0.04 0.00 0.01 | 0.00 0.00 | -2.79 -2.77", "C6 | -3.00 -0.75 -0.19 | 0.04 0.00 0.01 | 0.00 0.00 | -2.79 -2.77", "C7 | 1.54 -1.66 -2.74 | -0.01 0.00 -0.02 | 0.03 0.00 | -2.86 -2.87", "C8 | -1.55 -1.66 -2.74 | 0.00 0.00 -0.02 | 0.03 0.00 | -2.86 -2.87", "Si4 | 0.00 1.03 -4.61 | 0.00 0.01 -0.01 | 0.03 0.00 | 2.85 2.86"]}, "curves_in_HSE06": {"columns": "x | Q in u½Å | the cell's energy in eV above its own minimum, of Sc_Si–v_C(0) | of Sc_Si–v_C(-1). Brackets mark a point that the curve leaves out, as one charge's electrons are changing their state there or before it, and a dash one that wasn't obtained.", "points": ["-3.34 | -3.90 | 2.832 | –", "-2.20 | -2.56 | 1.249 | (2.595)", "-1.37 | -1.60 | 0.580 | 1.579", "-0.64 | -0.75 | 0.134 | 0.820", "0.00 | 0.00 | 0.000 | 0.323", "0.25 | 0.29 | 0.021 | 0.186", "0.50 | 0.58 | 0.085 | 0.084", "0.75 | 0.87 | 0.193 | 0.022", "1.00 | 1.17 | 0.347 | 0.000", "1.64 | 1.91 | 0.954 | 0.151", "2.26 | 2.64 | 1.854 | 0.618", "2.87 | 3.35 | 3.043 | 1.419", "3.48 | 4.06 | (4.484) | 2.623"]}, "host_crystal": {"primitive_cell_Å": ["3.0779 0.0000 0.0000", "-1.5390 2.6655 0.0000", "0.0000 0.0000 10.0772"], "supercell_matrix": [[0, 4, 0], [2, -1, -1], [-5, -2, 0]], "nearest_image_Å": 12.3, "means_over_directions_in_r²SCAN": {"optical_permittivity": 6.64, "static_permittivity": 10.0, "mean_longitudinal_optical_phonon_meV": 121}, "masses_of_one_band_and_valley_in_HSE06": {"electron": {"density_of_states": 0.35, "harmonic_mean": 0.34}, "hole": {"density_of_states": 1.6, "harmonic_mean": 0.68}}}, "notes_on_the_results": {"notes_with_values_in_HSE06_unless_they_name_another_method": ["In the search for starts Sc_Si–v_C(-1) had another spin within 0.1 eV, so its spin is undecided.", "At the other charge's structure Sc_Si–v_C(-1) has a lower electronic state than the one whose values are given: by 0.07 eV in DD-r²SCAN (net spin 0 μB)."]}, "run_times": ["HSE06 relaxation and search for lower electronic states in our DFT code, 3 runs (159 atoms): 21 to 25 s each on one H100.", "HSE06 in our DFT code: both charges' relaxations, the points of both curves, and the searches for lower electronic states (159 atoms): 242 s on one H100.", "HSE06 relaxation of the perfect supercell, and band edges in the primitive cell, in our DFT code (160 atoms): 12 s on one H200.", "HSE06 electron–phonon couplings with the band edges in our DFT code (159 atoms): 97 s on one H100.", "DD-r²SCAN in our DFT code: both charges' relaxations, the points of both curves, and the searches for lower electronic states (159 atoms): 252 s on one H100.", "DD-r²SCAN relaxation of the perfect supercell, and band edges in the primitive cell, in our DFT code (160 atoms): 15 s on one H100.", "HISS in our DFT code: both charges' relaxations, the points of both curves, and the searches for lower electronic states (159 atoms): 323 s on one H100.", "HISS relaxation of the perfect supercell, and band edges in the primitive cell, in our DFT code (160 atoms): 33 s on one H200.", "r²SCAN in our DFT code: both charges' relaxations, the points of both curves, and the searches for lower electronic states (159 atoms): 1,305 s on 32 vCPUs (AMD EPYC 9755).", "r²SCAN relaxation of the perfect supercell, and band edges in the primitive cell, in our DFT code (160 atoms): 17 s on 32 vCPUs (AMD EPYC)."]}